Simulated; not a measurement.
{"fragment": "cyclo[C(CH3)CH2CH2CHCH]", "formula": "C6H9", "face": "D0₂₃-ZrAl₃(110)", "about": "Part of a network of reactions for the thermal atomic layer deposition of ZrAl3 on itself. The slab was cut from the crystal at rev-vdW-DF2's lattice (a = 4.007, c = 17.296 Å), and is 8.6 Å thick, with its lowest 57% of atoms held and Al outermost. In rev-vdW-DF2 it had the lowest surface energy of 26 endings of 5 low-index faces that aren't polar, each in its smallest cell, at chemical potentials midway between those of the film's equilibria with its two neighbouring solids. In rev-vdW-DF2's tests of this slab with Cl, CO and an adatom, a finer k-mesh than the energies' moved an energy of adsorption by up to 0.03 eV (1.9%), a wider cell (where the site was the same) by 0.01 eV (0.7%), and more held layers by 0.05 eV (3.6%), where the percentages are of those energies' mean size. The film is taken to be this form of the crystal, though it may grow in another, or be amorphous.", "method": "Plane-wave PAW DFT. rev-vdW-DF2 made the structures and vibrations, from starts that learned potentials proposed, and r²SCAN+rVV10, optB88-vdW and RPBE are single points on those structures. optB88-vdW is close kin to rev-vdW-DF2, so their agreement shows little, and RPBE has no dispersion, so it binds large fragments too weakly. A star marks what is adsorbed. Each fragment is alone in its cell on a clean face, where a film that grows is crowded and rough. Energies are electronic, with no zero-point energy unless they say so. The slab is Al66Zr18, with its lowest 48 atoms held, in a cell of 1.47 nm² by 25 Å, with a dipole correction. Its k-mesh is 2×2 shifted for structures and 3×3 shifted for energies, which are extrapolated from a Gaussian smearing of 0.2 eV. Each energy had a search for lower electronic states. rev-vdW-DF2's also tested for a magnet, and the other methods have spin only where it found one. Free molecules and solids were relaxed in rev-vdW-DF2 too, in cells and meshes of their own, and each method has one cutoff for them and the slab. Atoms count as bonded within 1.22 times the sum of their covalent radii plus 0.1 Å, and hollows of different stacking aren't told apart. Wavenumbers are with the slab held still, so by the reduced mass the stretch of a bond to one of its atoms is too low, by up to about half where that atom is much the lighter.", "search": "The learned potential PET-MAD relaxed 112 starts, which were made by docking it at random sites. It then tried 96 changes to the lowest. Another learned potential relaxed 144 more starts. DFT relaxed 5 of the proposed structures.", "known_errors": ["Against 9 binding energies of H, O and small molecules on Ru, Rh and Ir, derived from measurements, the mean absolute error was 0.33 eV (29% of the mean size) in rev-vdW-DF2, 0.49 (43%) in r²SCAN+rVV10, 0.33 (29%) in optB88-vdW and 0.29 (25%) in RPBE. In rev-vdW-DF2, all of them were too strong. RPBE's error is mostly that of NH₃ and two alkanes, which it binds too weakly or not at all. In rev-vdW-DF2, 7 differences between them of over 0.2 eV (0.61 on average) were 25% off, and 100% had the right sign. So rev-vdW-DF2 missed our pass mark (0.2 eV and 25%, with differences under 50% off and 85% right in sign). Trends between faces are barely tested. No measured case had a halogen, a precursor or a large ligand, or was on Mo or a compound.", "A random 75 early fragments were searched again, about three times as hard and from another seed. In rev-vdW-DF2 that found a state over 0.1 eV lower (3% of a mean formation energy) in 6 of them, by at most 0.8 eV. The larger ones among them had had about 50 to 65 starts on PET-MAD, where later ones have 112."], "first_starts_that_became_something_else_on_PET-MAD": {"[CH3][C]12[CH][CH]1[CH2][CH2]2*": 2}, "formation_energy_eV": {"reaction": "6 CH4(g) → cyclo[C(CH3)CH2CH2CHCH]* + 7.5 H2(g)", "rev-vdW-DF2": 4.72, "r²SCAN+rVV10": 5.42, "optB88-vdW": 4.65, "RPBE": 6.35, "range": "1.70 eV, 32% of their mean size (0.77 eV without RPBE)", "signs": "agree"}, "in_rev-vdW-DF2": {"bonded": "C to 1 Al (×2)", "bonds_to_the_slab_Å": {"C6–Al(s)": [2.49], "C8–Al(s)": [2.05]}, "own_bonds_Å": {"C1–C5": 1.49, "C5–C6": 1.37, "C6–C8": 1.49, "C8–C10": 1.55, "C5–C13": 1.51, "C10–C13": 1.55}, "bader_charge_e": -0.78, "bader_charges_e": {"C1": 0.01, "C5": -0.12, "C6": -0.22, "C8": -0.56, "C10": 0.04, "C13": 0.02}, "work_function_eV": {"clean": 4.21, "with_it": 3.79}, "largest_move_of_a_slab_atom_Å": 0.2, "poses_and_their_eV_above_it_on_the_structures_mesh": [["C to 1 Al (×2)", 0.0], ["C to 1 Al", 0.17], ["C to 1 Al", 0.22]], "structure_Å": "C1 0.00 0.00 3.08; H2 -0.41 1.00 2.85; H3 1.00 -0.09 2.62; H4 0.15 -0.06 4.17; C5 -0.91 -1.10 2.65; C6 -2.23 -1.00 2.28; H7 -2.77 -0.05 2.21; C8 -2.89 -2.32 2.12; H9 -3.89 -2.32 2.59; C10 -1.90 -3.30 2.80; H11 -1.83 -4.28 2.30; H12 -2.22 -3.49 3.84; C13 -0.54 -2.56 2.81; H14 0.12 -2.89 1.98; H15 0.04 -2.72 3.74; Al(s) -1.16 -0.62 0.06; Al(s) -3.31 -2.77 0.16"}, "run_times": ["a search for a fragment's poses with the learned potential PET-MAD (99 atoms): 817 s on 16 vCPUs (AMD EPYC).", "relaxations with a learned potential, and not DFT (99 atoms): 19 s on one shared H100.", "rev-vdW-DF2 relaxation of a slab, 6 runs (84 to 99 atoms): 34 to 282 s each on 16 vCPUs (AMD EPYC, Intel Xeon).", "rev-vdW-DF2 single point on a slab, with a search for lower electronic states, 3 runs (84 to 99 atoms): 63 to 327 s each on 16 vCPUs (AMD EPYC, Intel Xeon).", "r²SCAN+rVV10 single point on a slab, with a search for lower electronic states, 2 runs (84 to 99 atoms): 99 to 116 s each on 16 vCPUs (AMD EPYC).", "optB88-vdW single point on a slab, with a search for lower electronic states, 2 runs (84 to 99 atoms): 35 to 56 s each on 16 vCPUs (AMD EPYC).", "RPBE single point on a slab, with a search for lower electronic states, 2 runs (84 to 99 atoms): 31 to 33 s each on 16 vCPUs (AMD EPYC).", "rev-vdW-DF2 force constants of an adsorbate by finite differences in the DFT code, 3 runs (99 atoms): 327 to 500 s each on 16 vCPUs (AMD EPYC)."]}